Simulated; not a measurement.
{"formula": "SrIn2CrBr6", "space_group": "P-1", "property": "band gap", "method": {"name": "HSE06, without phonons or spin–orbit coupling", "program": "dft", "known_error": "In our tests on 44 magnetic insulators of 3d metals, HSE06 missed the measured gap, mostly an edge of absorption, by 0.7 eV on average, and was usually too wide."}, "notes": ["The least direct gap is taken within one spin.", "HSE06's band edges were sought on its k-mesh, at points where the ground state's bands lie at or near their edges, and where its own levels pointed to a narrower gap. So a place that symmetry doesn't fix is usually taken from those bands, and is only rough.", "Excitations within a partly filled d shell can absorb light far below this gap.", "HSE06 with spin–orbit coupling isn't set up here for magnets.", "Spin–orbit coupling, which is left out, may change this gap.", "Coordinates of k are in the reciprocal axes of the conventional cell.", "The remaining notes are on the crystal's structure and ground state.", "r²SCAN+U+rVV10 can choose the wrong magnetic order, or give one to a crystal that really has none."], "caution": "The crystal's structure or ground state is in some doubt; see the notes after the results.", "structure": {"cell": {"a": 7.419, "b": 7.616, "c": 7.724, "alpha": 59.75, "beta": 64.49, "gamma": 89.34}, "sites": [["Sr", "1a", 0, 0, 0], ["In", "2i", 0.2853, 0.7528, 0.5257], ["Cr", "1e", 0.5, 0.5, 0], ["Br", "2i", 0.1767, 0.6321, 0.0451], ["Br", "2i", 0.2816, 0.1825, 0.4958], ["Br", "2i", 0.3638, 0.2354, 0.9447]], "relaxed_in": "r²SCAN+U+rVV10 (U = 1 eV on Cr)", "starting_structure": "a calculated one from the Alexandria database"}, "values": {"band_gap_eV": 2.87, "gap_type": "indirect", "valence_top_at": "zone-boundary point k = (0, 0.5, 0)", "conduction_bottom_at": "Γ", "least_direct_gap_eV": 2.98, "least_direct_gap_at": "near k = (0.44, 0.47, 0.21)", "band_gap_with_spin_orbit_eV": null, "sizes_of_the_largest_moments_within_atomic_spheres_μB": {"Cr": 3.56}}, "ground_state": {"method": "r²SCAN+U+rVV10", "program": "dft", "energy_above_hull_meV_per_atom": 69, "band_gap_eV": 1.38, "magnetic_order": "ferromagnetic", "kind_of_order_is_decided_in_this_method": false}, "notes_on_the_results": {"notes": ["Both edges belong to the majority spin.", "The remaining notes are on the crystal's structure and ground state.", "The magnetic order is undecided, since the lowest states are too close to rank with confidence. The spins lie 7.4 Å or more apart and hardly couple, so they would be paramagnetic at all but the lowest temperatures.", "The gap depends on the order: in r²SCAN+U+rVV10 and on the same k-points, another state, with opposed spins and no net moment, has a gap that is 0.16 eV wider."]}, "run_times": {"this_property": ["HSE06 single point with band energies (10 atoms, 3×3×3 k-mesh, bands at 11 k-points, spin-polarised): 43 s on 16 vCPUs (Intel Xeon)."]}}